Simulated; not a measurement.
{"formula": "SrLa2Fe2O7", "space_group": "I4/mmm", "property": "magnetocrystalline anisotropy and orbital moments", "method": {"name": "r²SCAN with spin–orbit coupling, in the projected form, by second variation", "program": "dft", "known_error": "On insulators with first-row d³ or high-spin d⁵ ions in our tests, it missed the measured anisotropy by up to 0.35 meV per magnetic atom. On eight of those in the DFT code, second variation missed by up to 0.13 meV, which was half of that crystal's measured value, and gave the wrong sign for one with a tiny anisotropy. r²SCAN has no unique form for spins that can tilt. On 60 random magnets with small cells, in the DFT code but with older PAW data and coarser k-meshes, the spin–orbit part in its multicollinear form, which we trust less, differed from the projected form's by a median of 21%, and had the other sign for 6. In the projected form, second variation came within 10% of self-consistent runs for 56 of the 58 of those that had both."}, "notes": ["The anisotropy is for 0 K, and includes the dipolar energy. We haven't tested the orbital moments against measurements.", "An element's sites are numbered as they come in the structure.", "The remaining notes are on the crystal's structure and ground state.", "In our tests on oxides, the gap in r²SCAN with a U missed measured ones by 0.5 eV on average, and was about as often too wide as too narrow.", "r²SCAN+U can choose the wrong magnetic order, or give one to a crystal that really has none."], "caution": "Some of these results are doubtful; see the notes after them.", "values": {"anisotropy_constant_MJ_per_m3": -0.17, "anisotropy_energy_meV_per_magnetic_atom": -0.083, "easy_plane_at_right_angles_to": "c", "direction_is_clear_of_the_known_error": false, "orbital_moments_μB": {"spins along c": {"Fe": 0.017}, "spins along [1 −1 0]": {"Fe": 0.018}}}, "structure": {"cell": {"a": 3.899, "c": 20.693}, "sites": [["Sr", "2a", 0, 0, 0], ["La", "4e", 0, 0, 0.1814], ["Fe", "4e", 0, 0, 0.4065], ["O", "2b", 0, 0, 0.5], ["O", "4e", 0, 0, 0.2948], ["O", "8g", 0, 0.5, 0.1029]], "relaxed_in": "r²SCAN+U (U = 2.5 eV on Fe)", "starting_structure": "a guess, made by putting other elements into a known structure and scaling its cell"}, "ground_state": {"method": "r²SCAN+U", "program": "dft", "energy_above_hull_meV_per_atom": 5, "magnetic_order": "antiferromagnetic"}, "notes_on_the_results": {"notes": ["In the calculated order, spins are opposed in all of the Fe–Fe pairs at 3.87 Å and in all at 3.90 Å. The real crystal's pattern can be another.", "Spin–orbit coupling is added to the collinear state by second variation. In r²SCAN the spin moments within atomic spheres are Fe ±3.70, O2 ±0.06 μB. This calculation leaves out the U, so its moments and gap differ from the ground state's. Without spin–orbit coupling, and on a rough k-mesh, the gap is about 1.8 eV.", "The spins come out lying in the plane at right angles to c. Along c they cost 0.083 meV per magnetic atom more, so K = −0.170 MJ/m³. In our tests on insulators semilocal functionals have missed by as much as this K, so which direction is easiest is in some doubt. The order has less symmetry than the crystal, and this is for the domain whose spins are reversed by the shortest step along [1 −1 1] and kept by that along [111].", "In meV per magnetic atom, the energy along [1 −1 0] less that along c is made of −0.097 from spin–orbit coupling in second variation and +0.014 from the dipolar fields between the atoms (without a sample's shape). Half the change in each element's spin–orbit energy is Sr +0.001, La −0.006, Fe −0.101, O +0.009. That splits what two elements cause together equally between them, and would add up to the first part if second order were exact.", "Orbital moments are means over a site's atoms, projected on orthogonalised (Löwdin) atomic orbitals, in second variation, and positive where parallel to the atom's spin.", "The dipolar part is summed over the spin density of the run without spin–orbit coupling. It leaves out each atom's field on itself, taking an atom to be all the points that lie nearest to it. With touching spheres as the atoms, it would be +0.021 meV per magnetic atom, in place of +0.014.", "In its projected form, r²SCAN sees the spin density only along the direction that is being tested, so a tilt of the spins away from that direction has no exchange field.", "The finest k-mesh has 256 points, with a smearing of 0.05 eV. The directions are compared by their free energies at that smearing. The PAW data and the cutoff, of 594 eV, are the defaults of the DFT code."]}, "run_times": {"this_property": ["r²SCAN single point (24 atoms, 32 k-points, spin-polarised): 42 s on 4 vCPUs (Intel Xeon).", "NumPy and SciPy, dipolar sum over the spin density: 22 s on 4 vCPUs (Intel Xeon).", "r²SCAN single point with force-theorem magnetic anisotropy, continued from the converged state, 2 runs (24 atoms, 32 k-points, spin-polarised): 2.8 min and 6.5 min (256-point k-mesh for the non-self-consistent bands) on 4 vCPUs (Intel Xeon).", "Together these used 41 vCPU-minutes."]}}